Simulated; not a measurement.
{"formula": "ErFe4Ge2", "space_group": "P4_2/mnm", "property": "plasma frequency and Fermi velocity", "method": {"name": "r²SCAN", "program": "Our DFT code and BoltzTraP2 26.3.1", "known_error": "In our tests on 28 metals, its plasma frequencies missed the measured ones by 13% in the median and were mostly too high, most of all in the magnets Fe and FeSn, at 1.7 and 2.6 times the measured."}, "notes": ["BoltzTraP2 interpolated the bands from 665 irreducible k-points. The sums over the Fermi surface are at 300 K, without spin–orbit coupling. The plasma frequency is Drude's, unscreened. All electrons are taken to have one mean free path λ, which isn't calculated. Correlations that make electrons heavier are left out.", "These are the figures of the magnetic order that is given, and can change much with that order.", "The remaining notes are on the crystal's structure and ground state.", "Er is calculated as trivalent, with its 4f electrons held in the core, so their moment and levels are left out. Its PAW file is pslibrary's, regenerated with an added f projector that was set by agreement with VASP.", "r²SCAN puts the magnetic metals Cr, Fe and Co too low in energy beside many of their compounds, so one that has been made can seem unstable, most of all where that element is among its competing phases.", "r²SCAN can give a metal moments that are too large, or that the real one lacks, and can choose the wrong order."], "caution": "The crystal's structure or ground state is in some doubt; see the notes after the results.", "structure": {"cell": {"a": 7.687, "c": 3.549}, "sites": [["Er", "2a", 0, 0, 0], ["Fe", "8i", 0.1524, 0.578, 0], ["Ge", "4f", 0.2839, 0.2839, 0]], "relaxed_in": "r²SCAN", "starting_structure": "a calculated one from the Materials Project"}, "values": {"plasma_frequency_eV": 3.35, "rms_fermi_velocity_1e5_m_per_s": 3.63, "resistivity_times_mean_free_path_1e-16_ohm_m2": 18.9, "lowest_plasma_frequency_eV": 3.1, "highest_plasma_frequency_eV": 3.81, "resistivity_times_mean_free_path_along_best_axis_1e-16_ohm_m2": 16.0, "resistivity_times_mean_free_path_along_worst_axis_1e-16_ohm_m2": 20.8, "spin_polarisation_of_current_percent": 44}, "ground_state": {"method": "r²SCAN", "program": "our DFT code", "energy_above_hull_meV_per_atom": 63, "magnetic_order_without_4f_moments": "ferromagnetic"}, "notes_on_the_results": {"notes": ["The plasma frequency is 3.10 eV in the ab plane and 3.81 along c, with a root mean square of 3.35.", "The resistivity times λ is 20.8 × 10⁻¹⁶ Ω m² in the ab plane and 16.0 along c, with a harmonic mean of 18.9.", "The mean plasma frequency is 2.85 eV for the majority spin and 1.77 eV for the minority spin, which add in squares. In these sums the two spins have 0.16 and 0.32 states per eV and atom, with root-mean-square velocities of 5.31 and 2.36 × 10⁵ m/s. With one relaxation time, the current's spin polarisation is 44%, in favour of the majority spin.", "The remaining notes are on the crystal's structure and ground state.", "Another structure of this formula, one from the Materials Project in space group Pnnm, lies 29 meV per atom below the crystal."]}, "run_times": {"this_property": ["Our DFT code, r²SCAN single point with band energies, 8 runs (14 atoms, 448 k-points, spin-polarised): from 21 s (bands at 48 k-points) to 54 s (bands at 333 k-points) on 16 vCPUs (AMD EPYC), summing to 5.6 min.", "BoltzTraP2, band interpolation and Boltzmann transport, 4 runs (14 atoms): from 5 s (17 bands, 48 irreducible k-points) to 12 s (17 bands, 665 irreducible k-points) on 4 vCPUs (AMD EPYC), summing to 31 s.", "Together these used 91 vCPU-minutes."]}}